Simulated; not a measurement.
{"formula": "MgNb3O8", "space_group": "Cm", "property": "orbital make-up of the electronic states", "method": {"name": "r²SCAN, with Löwdin's projections of the states", "program": "our DFT code", "known_error": "In our tests on 61 crystals, our DFT code and VASP agreed within 0.05 eV on a centre and 1 point on a share nine times in ten, but another choice of orbitals often changes a share by 10 to 60% of itself, and typically moves a centre by 0.1 eV, or by 0.3 for an early metal's d and 0.7 for a metal's p."}, "notes": ["Our DFT code projects the states on free atoms' orbitals, made orthogonal by Löwdin's method, and our own script averages over energy, so counts and shares are approximate.", "A shell's centre is the mean energy of the middle 80% of its filled states, over all its element's atoms, and its marks are the means around their 10% and 90% points. Its count includes its share of the bonds, so a formally empty shell has one too.", "What a shell has below the lowest energy that is counted, as in the 2s bands of N, O and F, is left out, so its count can be short.", "Energies are from the valence-band top, and states are counted down to −12 eV. A shell may have gaps between its marks, so its centre is a mean and needn't be a level. Weight in a distant band can pull a mark far out, and the centre too.", "The shares of the highest filled and the lowest empty state are means over any states that are degenerate with them. Those within 0.3 eV can differ, since a flatter band nearby can outweigh that state.", "The rest of the states lies in shells that aren't named, such as most elements' outer s, or in no orbital, as between the atoms. Most metals' empty p shells aren't projected on, so their neighbours' counts and shares take in part of that weight.", "The remaining notes are on the crystal's structure and ground state.", "r²SCAN can choose the wrong magnetic order, or give one to a crystal that really has none."], "caution": "The crystal's structure or ground state is in some doubt; see the notes after the results.", "values": {"filled_shells": {"Nb 4d": {"electrons_per_atom": 2.6, "centre_eV": -6.58, "lower_mark_eV": -8.3, "upper_mark_eV": -2.2}, "O 2p": {"electrons_per_atom": 4.9, "centre_eV": -5.62, "lower_mark_eV": -7.9, "upper_mark_eV": -3.9}}, "shares_within_0.3_eV_of_the_valence_band_top_percent": {"Nb 4d": 84, "O 2p": 13, "the rest": 3}, "shares_within_0.3_eV_of_the_conduction_band_bottom_percent": {"Nb 4d": 84, "O 2p": 12, "the rest": 3}, "shares_of_the_highest_filled_state_percent": {"Nb 4d": 84, "O 2p": 12, "the rest": 4}, "shares_of_the_lowest_empty_state_percent": {"Nb 4d": 87, "O 2p": 10, "the rest": 3}}, "structure": {"cell": {"a": 12.598, "b": 3.922, "c": 6.759, "beta": 106.79}, "sites": [["Mg", "2a", 0, 0, 0], ["Nb", "2a", 0.0941, 0, 0.5756], ["Nb", "2a", 0.301, 0, 0.0161], ["Nb", "2a", 0.3999, 0, 0.6035], ["O", "2a", 0.061, 0, 0.3036], ["O", "2a", 0.1474, 0, 0.9294], ["O", "2a", 0.2541, 0, 0.6559], ["O", "2a", 0.3394, 0, 0.3124], ["O", "2a", 0.4478, 0, 0.9309], ["O", "2a", 0.5684, 0, 0.6151], ["O", "2a", 0.8271, 0, 0.0106], ["O", "2a", 0.9385, 0, 0.6456]], "relaxed_in": "r²SCAN", "starting_structure": "a calculated one from the Alexandria database"}, "ground_state": {"method": "r²SCAN", "program": "our DFT code", "energy_above_hull_meV_per_atom": 56, "magnetic_order": "antiferromagnetic"}, "notes_on_the_results": {"notes": ["The remaining notes are on the crystal's structure and ground state.", "In r²SCAN, a gap as narrow as this crystal's is often half the real one, or less."]}, "run_times": {"this_property": ["Our DFT code, r²SCAN single point with density of states (24 atoms, 100 k-points, 648-point k-mesh for the density of states, spin-polarised): 3.0 min on 16 vCPUs (AMD EPYC)."]}}